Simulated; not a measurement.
{"material": "amorphous Ga₀.₈Nb₀.₂O₁.₇ on monolayer MoS₂", "family": "amorphous insulators on monolayer channels", "design": {"channel": "MoS2", "host": "Ga", "guest": "Nb", "share": 0.2, "nitrogen": 0}, "what": "one periodic stack of amorphous Ga₀.₈Nb₀.₂O₁.₇ and monolayer MoS₂, with two interfaces", "formula": "Ga40Mo12Nb10H8O89S24", "method": "A stack is periodic, with one perfect trigonal prismatic sheet of 12 formula units between the two faces of a film of the insulator. The film was melted and quenched alone by the learned potential PET-MAD, with every mass set to 25 u, and four hydrogens on each face, which extra anions balance (two H₂O in an oxide). Restraints kept it within 21 Å, the anions apart, and each hydrogen on an anion near its face. That potential, with D3's dispersion, laid the sheet on the film and set the stack's height. Then r²SCAN+rVV10 relaxed its atoms for up to about eight steps at Γ, and r²SCAN at one other k-point lined up the sheet and the film's middle by the potentials at their atoms. The insulator's edges are medians over 6 cells of the glass alone, which PET-MAD quenched and r²SCAN relaxed. They are from PBE0 with 1/ε∞ of exact exchange, in one snapshot of PET-MAD's zero-point and 300 K vibrations. The sheet is cut from the 2H crystal, as r²SCAN+rVV10 relaxes that. Its edges are the free sheet's in HSE06, each moved as spin–orbit coupling moves r²SCAN's. The code is our DFT code, but for the crystal, the spin–orbit shifts and the glass's ε∞, which are VASP's.", "check_against_measurements": {"summary": "This method failed its check, against 20 barriers for holes by photoemission on MoS₂ and WS₂ of one or more layers. A change of insulator was 1.31 eV off (root mean square), where 0.5 was allowed and predicting no change gives 1.28. The values were 1.0 eV off, and the worst, one each of TiO₂ and ZnO, 2.5 eV. Three changes of channel on silica were 0.95 eV off, against 0.57. Six conduction edges by internal photoemission were from 0.4 eV too low to 1.4 eV too high. These figures are from before hydrogen was tethered to the anions in the melt. The channel's gap, which the barrier for electrons subtracts, is unchecked, as are the density, the permittivity and the bonds.", "properties": {}}, "caveats": ["The barriers rest on the dipoles of the film's faces, which the potential and the assumed amount of hydrogen set, and the standard errors leave that out. The potential feels no long-range field, and nothing keeps a film unpolarised. So a stack's barriers are for the film's middle, between faces whose own can differ by 2 eV. An insulator that is grown on a sheet may meet it quite differently, and its screening of the sheet's gap isn't included.", "A stack has a gap if r²SCAN gives it over 0.3 eV at its one k-point. The others are averaged in, and the mean is unsound if they are the majority.", "By our own rule, a cell is partly crystallised if its cations' strongest Bragg peak is over half a perfect crystal's. Glassy ones have 0.15 to 0.4 of it, and some lie between.", "The hybrid's gaps of these glasses can miss those of real films by about 2 eV either way. Silica's is 9.9 eV against a measured 8.9 (Afanas'ev and Stesmans, 2000).", "The quick quench leaves defects in some films, such as molecules of water, or silicon with under four anions."], "this_stack": {"electron_barrier_ev": 0.762, "hole_barrier_ev": 2.557, "r2scan_gap_at_one_k_point_ev": 2.109}, "mean_of_all_stacks": {"electron_barrier_ev": 0.733, "hole_barrier_ev": 2.585, "percent_with_a_gap": 100.0}, "partly_crystallised": false, "strongest_bragg_peak_of_the_cations": 0.221, "closest_pair_across_without_hydrogen": {"atoms": "S–O", "angstrom": 2.71}, "hydrogens_on_no_anion": 0, "oxygens_with_two_or_more_hydrogens": 0, "quench_ps": 15.3, "structure_from_learned_potential": {"lattice_angstrom": [[11.0, 0.0, 0.0], [-5.5, 9.526, 0.0], [0.0, 0.0, 25.956]], "sites_fractional": [["Mo", 0.1468, 0.642, 0.0654], ["S", 0.8157, 0.311, 0.0069], ["S", 0.8153, 0.3104, 0.1267], ["Mo", 0.3146, 0.9766, 0.0663], ["S", 0.9804, 0.6443, 0.0064], ["S", 0.9833, 0.6445, 0.1265], ["Mo", 0.1488, 0.1437, 0.0676], ["S", 0.8153, 0.8104, 0.007], ["S", 0.8165, 0.8105, 0.1269], ["Mo", 0.3142, 0.476, 0.067], ["S", 0.9831, 0.1438, 0.0073], ["S", 0.9824, 0.1446, 0.1272], ["Mo", 0.4796, 0.808, 0.0664], ["S", 0.1483, 0.4752, 0.0064], ["S", 0.1478, 0.4779, 0.1264], ["Mo", 0.4812, 0.3099, 0.0675], ["S", 0.1476, 0.9779, 0.0073], ["S", 0.1496, 0.9769, 0.1272], ["Mo", 0.6484, 0.6435, 0.0671], ["S", 0.315, 0.3097, 0.0081], ["S", 0.3151, 0.3108, 0.1274], ["Mo", 0.8174, 0.977, 0.067], ["S", 0.4814, 0.6421, 0.0069], ["S", 0.4805, 0.643, 0.1267], ["Mo", 0.6485, 0.145, 0.0668], ["S", 0.3147, 0.8101, 0.0057], ["S", 0.3107, 0.8062, 0.1247], ["Mo", 0.8158, 0.4775, 0.0671], ["S", 0.4822, 0.145, 0.007], ["S", 0.4815, 0.1437, 0.1266], ["Mo", 0.9823, 0.8107, 0.0669], ["S", 0.6474, 0.4759, 0.008], ["S", 0.6488, 0.4771, 0.1272], ["Mo", 0.9823, 0.3104, 0.0669], ["S", 0.6492, 0.9771, 0.0073], ["S", 0.6489, 0.9766, 0.1255], ["Ga", 0.2923, 0.1098, 0.6155], ["O", 0.4564, 0.9419, 0.2092], ["O", 0.5034, 0.8715, 0.3033], ["O", 0.4154, 0.044, 0.3347], ["O", 0.4704, 0.3023, 0.3878], ["Ga", 0.2275, 0.8233, 0.74], ["Ga", 0.3576, 0.1301, 0.7492], ["O", 0.5994, 0.2959, 0.5884], ["Ga", 0.3815, 0.8619, 0.4928], ["Ga", 0.0197, 0.6025, 0.6204], ["Ga", 0.133, 0.3379, 0.3249], ["O", 0.606, 0.6857, 0.3386], ["O", 0.6796, 0.7145, 0.5971], ["Ga", 0.9712, 0.8757, 0.7862], ["O", 0.3783, 0.6319, 0.254], ["O", 0.7062, 0.9822, 0.3636], ["O", 0.8416, 0.8429, 0.6778], ["Ga", 0.2487, 0.3703, 0.5661], ["O", 0.6539, 0.1928, 0.6716], ["O", 0.0983, 0.9273, 0.3282], ["Nb", 0.3186, 0.3356, 0.4217], ["O", 0.5528, 0.1929, 0.7643], ["O", 0.9622, 0.0412, 0.7561], ["O", 0.0784, 0.0182, 0.8366], ["O", 0.2969, 0.7649, 0.3639], ["Ga", 0.0161, 0.8439, 0.6642], ["O", 0.2922, 0.2401, 0.7777], ["O", 0.1391, 0.2927, 0.6241], ["Nb", 0.4999, 0.9587, 0.373], ["O", 0.3248, 0.1412, 0.263], ["O", 0.1904, 0.5782, 0.6181], ["O", 0.9378, 0.4099, 0.646], ["O", 0.3642, 0.7768, 0.5604], ["O", 0.1429, 0.2646, 0.4519], ["O", 0.099, 0.0127, 0.6253], ["O", 0.8215, 0.4929, 0.811], ["Ga", 0.0432, 0.75, 0.5035], ["O", 0.741, 0.1634, 0.5676], ["O", 0.0316, 0.6125, 0.5462], ["O", 0.0896, 0.8839, 0.7299], ["Ga", 0.2779, 0.6915, 0.2975], ["O", 0.321, 0.2483, 0.5682], ["O", 0.3286, 0.2797, 0.8865], ["Nb", 0.6948, 0.6298, 0.659], ["Ga", 0.8209, 0.1632, 0.3837], ["O", 0.155, 0.79, 0.6417], ["Ga", 0.5598, 0.1381, 0.5497], ["O", 0.1017, 0.6346, 0.7473], ["O", 0.7359, 0.628, 0.2533], ["Nb", 0.6707, 0.7972, 0.3958], ["Ga", 0.0376, 0.342, 0.4684], ["O", 0.4151, 0.536, 0.5608], ["O", 0.0866, 0.3153, 0.8171], ["Ga", 0.5622, 0.6364, 0.27], ["Nb", 0.6047, 0.9416, 0.2432], ["Ga", 0.3961, 0.379, 0.8279], ["Ga", 0.2443, 0.6094, 0.4055], ["O", 0.1221, 0.4083, 0.5311], ["O", 0.3029, 0.971, 0.7904], ["Nb", 0.7375, 0.7448, 0.5146], ["O", 0.9177, 0.0751, 0.551], ["O", 0.3615, 0.7244, 0.7566], ["O", 0.5461, 0.2538, 0.4978], ["O", 0.8818, 0.8712, 0.3784], ["Ga", 0.9695, 0.7679, 0.3666], ["O", 0.8848, 0.4502, 0.2379], ["O", 0.2355, 0.8073, 0.2587], ["Ga", 0.8221, 0.9807, 0.7102], ["Ga", 0.8802, 0.3022, 0.2671], ["Ga", 0.6709, 0.3872, 0.7684], ["O", 0.4794, 0.8004, 0.6454], ["O", 0.888, 0.6564, 0.6415], ["Nb", 0.5274, 0.3962, 0.5446], ["Ga", 0.1961, 0.9453, 0.8512], ["Ga", 0.7381, 0.6113, 0.834], ["O", 0.6353, 0.1482, 0.3987], ["O", 0.1295, 0.5592, 0.8407], ["O", 0.2246, 0.9021, 0.5078], ["O", 0.515, 0.812, 0.4184], ["Ga", 0.3449, 0.8564, 0.6266], ["Ga", 0.0099, 0.607, 0.8099], ["O", 0.2999, 0.9979, 0.908], ["O", 0.9925, 0.1728, 0.3584], ["O", 0.8555, 0.1966, 0.4579], ["Nb", 0.7628, 0.0414, 0.5106], ["O", 0.575, 0.6505, 0.7037], ["O", 0.7588, 0.1203, 0.2493], ["Ga", 0.2206, 0.9547, 0.4394], ["O", 0.7749, 0.4425, 0.4287], ["O", 0.6945, 0.5527, 0.5282], ["Ga", 0.5051, 0.7662, 0.7135], ["Ga", 0.8039, 0.2281, 0.6318], ["O", 0.7884, 0.7468, 0.7872], ["O", 0.4253, 0.3906, 0.4824], ["Ga", 0.9051, 0.4649, 0.3833], ["Ga", 0.0535, 0.0473, 0.3698], ["O", 0.9251, 0.8138, 0.5228], ["O", 0.6498, 0.8032, 0.2301], ["Ga", 0.5664, 0.061, 0.7215], ["O", 0.6642, 0.6694, 0.4482], ["O", 0.5661, 0.0109, 0.5037], ["Ga", 0.1129, 0.4238, 0.6605], ["O", 0.7913, 0.9264, 0.4639], ["O", 0.3981, 0.0301, 0.5934], ["Nb", 0.4388, 0.2896, 0.3071], ["Nb", 0.2267, 0.5396, 0.7847], ["O", 0.8698, 0.3156, 0.3393], ["O", 0.648, 0.9507, 0.7325], ["O", 0.1684, 0.4238, 0.7252], ["Ga", 0.6056, 0.2875, 0.4282], ["O", 0.1659, 0.5156, 0.3295], ["O", 0.6342, 0.8413, 0.5363], ["O", 0.6815, 0.4557, 0.7035], ["Ga", 0.1992, 0.6021, 0.5419], ["O", 0.5765, 0.4466, 0.8108], ["Ga", 0.0012, 0.1058, 0.6137], ["O", 0.9119, 0.5994, 0.3364], ["O", 0.3823, 0.1904, 0.6791], ["O", 0.0555, 0.3038, 0.2569], ["Ga", 0.259, 0.9642, 0.292], ["O", 0.3373, 0.5059, 0.4051], ["O", 0.3875, 0.9617, 0.4315], ["O", 0.4561, 0.4409, 0.2704], ["O", 0.8735, 0.1151, 0.6582], ["O", 0.259, 0.2804, 0.342], ["O", 0.0561, 0.774, 0.4293], ["O", 0.3676, 0.5256, 0.8173], ["O", 0.5539, 0.4628, 0.6233], ["O", 0.0527, 0.4763, 0.4228], ["O", 0.6303, 0.3497, 0.3007], ["O", 0.3843, 0.9412, 0.6983], ["O", 0.1972, 0.093, 0.4161], ["O", 0.2656, 0.6742, 0.4743], ["Ga", 0.5012, 0.7193, 0.5858], ["O", 0.0395, 0.7744, 0.8338], ["O", 0.7336, 0.6331, 0.9017], ["Ga", 0.571, 0.3108, 0.6584], ["Ga", 0.104, 0.1669, 0.7972], ["Ga", 0.7909, 0.506, 0.2787], ["H", 0.0387, 0.2181, 0.2404], ["H", 0.795, 0.7018, 0.2297], ["H", 0.3156, 0.5393, 0.2404], ["H", 0.3551, 0.8782, 0.2258], ["H", 0.0774, 0.3236, 0.8537], ["H", 0.3419, 0.337, 0.9164], ["H", 0.7087, 0.5463, 0.9189], ["H", 0.3278, 0.0963, 0.9115]]}, "structure_after_r2scan": {"lattice_angstrom": [[11.0, 0.0, 0.0], [-5.5, 9.526, 0.0], [0.0, 0.0, 25.956]], "sites_fractional": [["Mo", 0.1384, 0.6225, 0.0672], ["S", 0.8065, 0.2901, 0.0085], ["S", 0.8065, 0.2909, 0.1288], ["Mo", 0.3065, 0.9569, 0.0682], ["S", 0.9717, 0.6234, 0.0075], ["S", 0.9738, 0.6238, 0.1284], ["Mo", 0.1396, 0.1231, 0.0692], ["S", 0.8065, 0.7911, 0.0086], ["S", 0.8081, 0.7896, 0.129], ["Mo", 0.3062, 0.4572, 0.0687], ["S", 0.9733, 0.1229, 0.0088], ["S", 0.9739, 0.1241, 0.1296], ["Mo", 0.4721, 0.7894, 0.0687], ["S", 0.1393, 0.4551, 0.0079], ["S", 0.1394, 0.4579, 0.1286], ["Mo", 0.4731, 0.2906, 0.0688], ["S", 0.1394, 0.9573, 0.0085], ["S", 0.1403, 0.956, 0.129], ["Mo", 0.6401, 0.6241, 0.0688], ["S", 0.3058, 0.29, 0.0092], ["S", 0.3066, 0.2907, 0.1292], ["Mo", 0.8077, 0.9569, 0.0692], ["S", 0.4733, 0.6234, 0.0084], ["S", 0.4726, 0.6229, 0.1289], ["Mo", 0.6396, 0.1246, 0.0688], ["S", 0.3067, 0.7905, 0.0076], ["S", 0.3022, 0.7865, 0.127], ["Mo", 0.8068, 0.4572, 0.0686], ["S", 0.4737, 0.1246, 0.0085], ["S", 0.4723, 0.1248, 0.1285], ["Mo", 0.9734, 0.7901, 0.0683], ["S", 0.6394, 0.457, 0.0089], ["S", 0.6404, 0.4571, 0.1291], ["Mo", 0.9729, 0.2898, 0.0688], ["S", 0.6403, 0.9571, 0.009], ["S", 0.6408, 0.9575, 0.1283], ["Ga", 0.2949, 0.1147, 0.6144], ["O", 0.4527, 0.9423, 0.2088], ["O", 0.5072, 0.879, 0.3025], ["O", 0.416, 0.0492, 0.3349], ["O", 0.4719, 0.3076, 0.3872], ["Ga", 0.2259, 0.8332, 0.7379], ["Ga", 0.3611, 0.1404, 0.7487], ["O", 0.604, 0.3022, 0.5873], ["Ga", 0.3848, 0.8682, 0.4918], ["Ga", 0.0235, 0.6094, 0.6202], ["Ga", 0.1322, 0.341, 0.3246], ["O", 0.6025, 0.6876, 0.3394], ["O", 0.6814, 0.7172, 0.5959], ["Ga", 0.9735, 0.8833, 0.786], ["O", 0.3785, 0.6354, 0.2555], ["O", 0.7079, 0.9848, 0.3637], ["O", 0.842, 0.8487, 0.6761], ["Ga", 0.2529, 0.3769, 0.5649], ["O", 0.6568, 0.1985, 0.6711], ["O", 0.0979, 0.9302, 0.3288], ["Nb", 0.3197, 0.3406, 0.4208], ["O", 0.5554, 0.2001, 0.7632], ["O", 0.9642, 0.0481, 0.7555], ["O", 0.0836, 0.0268, 0.8358], ["O", 0.2991, 0.769, 0.3634], ["Ga", 0.0166, 0.8508, 0.6623], ["O", 0.2955, 0.2503, 0.7765], ["O", 0.1448, 0.3025, 0.6236], ["Nb", 0.5021, 0.9628, 0.3719], ["O", 0.3241, 0.1444, 0.2636], ["O", 0.1944, 0.587, 0.6179], ["O", 0.9427, 0.4171, 0.6461], ["O", 0.3681, 0.7832, 0.5597], ["O", 0.1438, 0.2691, 0.4514], ["O", 0.1018, 0.0204, 0.6243], ["O", 0.8263, 0.5005, 0.8092], ["Ga", 0.0464, 0.7568, 0.5032], ["O", 0.7432, 0.1671, 0.5679], ["O", 0.0356, 0.62, 0.5463], ["O", 0.0873, 0.8895, 0.7284], ["Ga", 0.2741, 0.693, 0.2973], ["O", 0.3241, 0.254, 0.5676], ["O", 0.3423, 0.2768, 0.8853], ["Nb", 0.697, 0.6329, 0.6585], ["Ga", 0.8223, 0.1662, 0.3833], ["O", 0.1581, 0.7981, 0.6415], ["Ga", 0.5634, 0.1433, 0.5492], ["O", 0.1088, 0.6447, 0.7462], ["O", 0.7402, 0.635, 0.2558], ["Nb", 0.6711, 0.8001, 0.3962], ["Ga", 0.0394, 0.347, 0.4681], ["O", 0.419, 0.5426, 0.5594], ["O", 0.0869, 0.3208, 0.8166], ["Ga", 0.5632, 0.6395, 0.2705], ["Nb", 0.6044, 0.9433, 0.2412], ["Ga", 0.4007, 0.3842, 0.8284], ["Ga", 0.2451, 0.6138, 0.4052], ["O", 0.1258, 0.4151, 0.5306], ["O", 0.3031, 0.9798, 0.7886], ["Nb", 0.7406, 0.7514, 0.5149], ["O", 0.9249, 0.0864, 0.5497], ["O", 0.3705, 0.7278, 0.758], ["O", 0.549, 0.2581, 0.4971], ["O", 0.8803, 0.872, 0.3788], ["Ga", 0.97, 0.7703, 0.3664], ["O", 0.8856, 0.4527, 0.2379], ["O", 0.2313, 0.8091, 0.2598], ["Ga", 0.8256, 0.9876, 0.709], ["Ga", 0.8787, 0.3028, 0.2661], ["Ga", 0.6754, 0.3939, 0.7673], ["O", 0.4814, 0.8035, 0.6451], ["O", 0.8904, 0.6625, 0.6404], ["Nb", 0.5312, 0.4014, 0.5432], ["Ga", 0.1993, 0.9522, 0.8508], ["Ga", 0.7405, 0.6161, 0.8333], ["O", 0.6366, 0.1516, 0.3979], ["O", 0.1332, 0.5678, 0.8398], ["O", 0.2278, 0.9087, 0.5076], ["O", 0.5161, 0.8182, 0.4188], ["Ga", 0.3478, 0.8609, 0.626], ["Ga", 0.0148, 0.6157, 0.8085], ["O", 0.3062, 0.9949, 0.9064], ["O", 0.9937, 0.1753, 0.3582], ["O", 0.8575, 0.2012, 0.4571], ["Nb", 0.7666, 0.048, 0.5103], ["O", 0.5786, 0.6556, 0.703], ["O", 0.7578, 0.1216, 0.2483], ["Ga", 0.2233, 0.9607, 0.4389], ["O", 0.7751, 0.4455, 0.4276], ["O", 0.6976, 0.558, 0.5275], ["Ga", 0.51, 0.7724, 0.7131], ["Ga", 0.8082, 0.2356, 0.6317], ["O", 0.7912, 0.7532, 0.7871], ["O", 0.4274, 0.394, 0.4816], ["Ga", 0.9062, 0.4674, 0.3826], ["Ga", 0.0515, 0.0483, 0.3703], ["O", 0.928, 0.8197, 0.5237], ["O", 0.6499, 0.8042, 0.2306], ["Ga", 0.5681, 0.0666, 0.7208], ["O", 0.6607, 0.6727, 0.4494], ["O", 0.5699, 0.017, 0.5031], ["Ga", 0.1193, 0.4333, 0.6606], ["O", 0.7947, 0.9305, 0.4642], ["O", 0.4022, 0.0357, 0.5933], ["Nb", 0.4399, 0.2933, 0.3069], ["Nb", 0.2341, 0.5473, 0.7855], ["O", 0.8711, 0.3177, 0.3387], ["O", 0.6517, 0.9578, 0.7311], ["O", 0.1742, 0.4333, 0.7254], ["Ga", 0.6057, 0.2903, 0.4271], ["O", 0.1639, 0.5184, 0.3299], ["O", 0.6401, 0.8506, 0.5374], ["O", 0.6853, 0.4611, 0.702], ["Ga", 0.2024, 0.6085, 0.5413], ["O", 0.5794, 0.4546, 0.8079], ["Ga", 0.007, 0.1165, 0.6126], ["O", 0.9141, 0.6023, 0.3362], ["O", 0.3851, 0.1947, 0.6782], ["O", 0.0545, 0.3051, 0.2569], ["Ga", 0.2588, 0.9678, 0.2926], ["O", 0.3388, 0.5118, 0.4056], ["O", 0.3896, 0.9674, 0.431], ["O", 0.459, 0.4449, 0.2699], ["O", 0.8792, 0.1235, 0.6576], ["O", 0.2626, 0.2896, 0.3417], ["O", 0.0575, 0.7797, 0.4294], ["O", 0.3687, 0.5284, 0.821], ["O", 0.555, 0.4665, 0.6227], ["O", 0.0534, 0.4816, 0.423], ["O", 0.6316, 0.3522, 0.3009], ["O", 0.3874, 0.9433, 0.6978], ["O", 0.1985, 0.0983, 0.4155], ["O", 0.267, 0.6804, 0.4738], ["Ga", 0.5044, 0.7248, 0.5853], ["O", 0.0419, 0.782, 0.8327], ["O", 0.7316, 0.6322, 0.9011], ["Ga", 0.5732, 0.3155, 0.6572], ["Ga", 0.1071, 0.1745, 0.7962], ["Ga", 0.7916, 0.5087, 0.2786], ["H", 0.0407, 0.2211, 0.2397], ["H", 0.7947, 0.7027, 0.2296], ["H", 0.3173, 0.5451, 0.2399], ["H", 0.3532, 0.8807, 0.225], ["H", 0.0699, 0.3271, 0.8526], ["H", 0.3385, 0.3228, 0.9164], ["H", 0.6923, 0.5422, 0.918], ["H", 0.3447, 0.095, 0.9109]]}, "definitions": "The barrier for holes is the channel's valence edge less the insulator's, and that for electrons is the insulator's conduction edge less the channel's. By our own rule, the glass's valence edge passes over one filled level for every 20 anions, which in oxides usually puts it 0.2 to 0.7 eV under the highest, and with nitrogen can put it further. Its conduction edge passes over up to as many empty levels that are spread over fewer than ten atoms.", "run_times": ["r²SCAN and HSE06 on the channel in our DFT code, 2 runs (3 to 12 atoms): 8 to 30 s each on 16 vCPUs (AMD EPYC, Intel Xeon).", "melt, quench and vibrations of the glass with PET-MAD, 6 runs (119 atoms): 2,538 to 2,994 s each on 4 vCPUs (AMD EPYC).", "r²SCAN relaxation of the glass in our DFT code, 6 runs (119 atoms): 226 to 784 s each on 16 vCPUs (AMD EPYC).", "levels of the glass in our DFT code, once with HSE06 and twice with dielectric-dependent PBE0, 6 runs (119 atoms): 378 to 863 s each on 16 vCPUs (AMD EPYC, Intel Xeon).", "melt and quench of the film with PET-MAD, 16 runs (147 atoms): 2,465 to 3,676 s each on 4 vCPUs (AMD EPYC).", "relaxation of the sheet on the film with PET-MAD and D3, 16 runs (183 atoms): 520 to 2,591 s each on 4 vCPUs (AMD EPYC).", "r²SCAN+rVV10 relaxation of the stack in our DFT code, 16 runs (183 atoms): 68 to 281 s each on 16 vCPUs (AMD EPYC, Intel Xeon)."]}